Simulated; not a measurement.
{"formula": "SnTe", "space_group": "Pnma", "property": "point defect", "of": {"defect": "Sb on Te's site"}, "method": {"name": "r²SCAN+rVV10 supercell at one k-point, searched from several starting structures in PBEsol, corrected for its size, and set against HSE06's band edges", "program": "VASP 6.6.1, with our DFT code for the band edges and the permittivity, and pydefect 0.10.1 for the correction", "known_error": "Twenty-four acceptors' levels were 0.26 eV from measured ones on average, and mostly too deep; formation energies were 0.5 eV off for Schottky and Frenkel pairs, nearly all in halides, and a like calculation of neutral oxygen vacancies was 0.8 eV off."}, "notes": ["Charges from +1 to −1 were calculated, in a supercell of 48 atoms whose images lie 9.5 Å apart. There, at one mean-value k-point, away from Γ, VASP relaxed ten defect structures with PBEsol, and then, with r²SCAN+rVV10, the best at each charge that the defect held. A relaxation stops, often at its first step in the second functional, once it is predicted to gain under 4 meV more in the first or 8 meV in the second, and that gain is counted. One that runs out of steps may have up to 50 meV left. The size correction (after Kumagai and Oba) uses a static permittivity of 26 to 54 by axis.", "Only the nearest neighbours are listed, so longer bonds may be left out."], "caution": "The crystal's structure or ground state is in some doubt; see the notes after the results.", "structure": {"cell": {"a": 12.256, "b": 4.429, "c": 4.748}, "sites": [["Sn", "4c", 0.12, 0.25, 0.0922], ["Te", "4c", 0.358, 0.25, 0.0112]], "relaxed_in": "r²SCAN+rVV10", "starting_structure": "a calculated one from the Open Quantum Materials Database"}, "values": {"host_band_gap_eV": 0.47, "stable_charges": [0, -1], "transition_levels": [{"charges": "0/-1", "above_valence_band_eV": 0.0, "below_conduction_band_eV": 0.46, "kind": "shallow acceptor"}], "formation_energy_with_fermi_level_at_valence_band_top_eV": {"+1": 1.16, "0": 0.62, "-1": 0.63}, "formation_energy_with_fermi_level_in_mid_gap_eV": 0.39, "growth_for_these_energies": {"favours_the_defect": "most", "chemical_potentials_from_elements_at_0_K_eV": {"Sb": -0.02, "Te": -0.54}, "in_equilibrium_with": ["solid SnSb from the Materials Project"]}}, "ground_state": {"method": "r²SCAN+rVV10", "program": "our DFT code", "energy_above_hull_meV_per_atom": 13, "magnetic_order": "none"}, "notes_on_the_results": {"notes": ["Aligned by the mean electrostatic potential, HSE06's valence-band top lies 0.11 eV below r²SCAN+rVV10's, and its conduction-band bottom 0.08 eV above r²SCAN+rVV10's, whose gap is 0.27 eV with the supercell's settings. These values leave out spin–orbit coupling, which narrows the ground state's gap by 0.08 eV. Unless it is said below, a deep level stays put while those edges move, so its depth changes by that edge's shift.", "The level (0/−1) is shallow: no deeper state of its hole was found by a search that began in PBEsol, and a hydrogen-like model with a calculated band mass of 0.25 free-electron masses binds it by under 0.01 eV. No positive state was found to be stable in the gap (though the crossing (+1/−1) lies only 0.27 eV inside the valence band).", "At a charge of −1, it has 6 Sn at 2.91 to 3.48 Å, where Te had 5 Sn at 2.94 to 3.55 Å.", "At a charge of +1 it or the atoms near it can rearrange, but the best such structure that was found misses being stable by 0.54 eV where it comes nearest: it has 4 Sn at 2.91 to 3.68 Å and 1 Te at 2.98 Å, where Te had 5 Sn at 2.94 to 3.55 Å (of which 1 Sn is now 3.66 Å away), and lies 0.5 Å off the site.", "The remaining notes are on the crystal's structure and ground state.", "The crystal lies 13 meV per atom above another structure of this formula, a measured one (COD 4031692) in space group Fm-3m.", "In r²SCAN+rVV10, a gap as narrow as this crystal's is often half the real one, or less."]}, "run_times": {"this_property": ["Our DFT code, r²SCAN single point, 2 runs (8 atoms): 8 s (40 k-points) and 15 s (168 k-points) on 4 vCPUs (AMD EPYC).", "Our DFT code, r²SCAN single point with band energies (8 atoms, 100 k-points, bands at 121 k-points): 8 s on 16 vCPUs (AMD EPYC).", "Our DFT code, r²SCAN single point with band energies, 4 runs (8 atoms): from 10 s (72 k-points, bands at 4 k-points) to 14 s (100 k-points, bands at 10 k-points) on 4 vCPUs, summing to 48 s.", "Our DFT code, HSE06 single point with band energies (8 atoms, 72 k-points, bands at 8 k-points): 3.0 min on 16 vCPUs (AMD EPYC).", "Our DFT code, r²SCAN DFPT Γ-point phonons, permittivity and Born charges with their ground state (8 atoms, 168 k-points, further k-points of its own for the field's response): 1.7 min on 16 vCPUs (AMD EPYC).", "pydefect, finite-size charge corrections, 10 runs: 2 to 3 s each on 4 vCPUs (Intel Xeon), summing to 21 s.", "Its runs, timed or not, include those on the perfect crystal, and any on an element, but not those behind its hull of competing phases."]}}